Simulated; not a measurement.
{"series": "Capture at the levels of F_O–Lu_Hf in monoclinic HfO₂", "what_changes": "the charge", "about": "These values are gathered from the members' own records, and the series may have further members that aren't given here. A pair of members is compared in the methods that have both. The methods disagree on it if two put it in opposite orders, each by more than any stated margin, and it's otherwise too close to tell if one is within that margin. Signs are counted likewise. A percentage is null where the mean size is within the margin. Agreement between methods doesn't show that they're right.", "quantities": [{"quantity": "the level above the valence band, in eV", "methods_and_checks": ["DFT, in supercells of 120 to 224 sites, with the screened hybrid HSE06, r²SCAN with 1/ε∞ of exact exchange (DD-r²SCAN), the middle-range hybrid HISS and plain r²SCAN. Each has its own band edges and its own curves, along the line between the two charges' minima. A small v is a vacancy. HSE06's levels passed their lab check, missing 55 measured ones, mostly in Si, Ge and GaN, by 0.13 eV on average (10% of the gap), while HISS's and r²SCAN's failed it. HSE06's differences within a host missed by 0.14 eV, nearly their own mean size, its only three in oxides were about 0.4 eV too shallow, and no gate oxide or silicon nitride was checked."], "members": [{"member": "(+1/0)", "note": "It lies on site 2 of O's 2 kinds (3 Hf at a mean 2.08 Å in the crystal). Its own record has further notes.", "HSE06": 0.24, "DD-r²SCAN": 0.71, "HISS": 0.74}, {"member": "(0/-1)", "note": "It lies on site 2 of O's 2 kinds (3 Hf at a mean 2.08 Å in the crystal). Its own record has further notes. It's outside the gap in r²SCAN.", "HSE06": 5.66, "DD-r²SCAN": 6.18, "HISS": 6.43, "r²SCAN": 4.79}], "agreement": {"margin": 0.03, "all methods": {"on_each_member's_sign": {"agree": 2, "disagree": 0}, "on_each_pair's_order": {"disagree": 0}}, "DD-r²SCAN against HSE06": {"on_each_member's_sign": {"agree": 2, "disagree": 0}, "on_each_pair's_order": {"disagree": 0}, "mean_difference": 0.495, "mean_absolute_difference_as_percent_of_the_mean_size": 16.8, "mean_absolute_difference_in_changes_between_members_as_percent_of_their_mean_size": 0.9}, "HISS against HSE06": {"on_each_member's_sign": {"agree": 2, "disagree": 0}, "on_each_pair's_order": {"disagree": 0}, "mean_difference": 0.635, "mean_absolute_difference_as_percent_of_the_mean_size": 21.5, "mean_absolute_difference_in_changes_between_members_as_percent_of_their_mean_size": 5.0}}}, {"quantity": "the mean of the two charges' relaxation energies, in eV", "methods_and_checks": ["DFT, in supercells of 120 to 224 sites, with the screened hybrid HSE06, r²SCAN with 1/ε∞ of exact exchange (DD-r²SCAN), the middle-range hybrid HISS and plain r²SCAN. Each has its own band edges and its own curves, along the line between the two charges' minima. A small v is a vacancy. These missed their lab check: 20 in HSE06, mostly in GaN, were too large by 0.17 eV on average (53% of their mean), as an offset and not a factor, though changes within a host were good to 28%."], "members": [{"member": "(+1/0)", "note": "It lies on site 2 of O's 2 kinds (3 Hf at a mean 2.08 Å in the crystal). Its own record has further notes. HSE06's, DD-r²SCAN's and HISS's rest on an extended curve.", "HSE06": 1.16, "DD-r²SCAN": 1.32, "HISS": 1.42}, {"member": "(0/-1)", "note": "It lies on site 2 of O's 2 kinds (3 Hf at a mean 2.08 Å in the crystal). Its own record has further notes. HSE06's, DD-r²SCAN's, HISS's and r²SCAN's rest on an extended curve.", "HSE06": 0.9, "DD-r²SCAN": 1.02, "HISS": 1.05}]}]}